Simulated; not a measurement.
{"formula": "Ti5Ru4Ga", "space_group": "P4/mmm", "property": "optical response and colour of a metal", "method": {"name": "r²SCAN", "program": "dft", "known_error": "In our tests on 21 metals, its reflectance near 633 nm missed the measured one by 4 percentage points in the median, but by 19 to 28 in copper, TiN and AuAl₂, and in an earlier test by 38 in VN."}, "notes": ["The spectrum is that of independent particles, without local fields or spin–orbit coupling. The free electrons' damping isn't calculated, but taken as 0.1 eV. The transitions between bands are smeared by 0.1 eV, and their lifetimes, which would smooth peaks and dips, are left out.", "A reflectance is a flat surface's at normal incidence, and the colour is that of its mirror reflection in daylight. They and ε are means over polarisations. The film is free-standing and has that mean ε, and the sunlight is AM1.5G. The sphere is far smaller than the wavelength, and a value for a range is a mean over photon energy.", "The lowest plasmon is taken as the first energy at which ε₁ rises through zero with an ε₂ under 2, or under 5 if that zero is sharp. The strongest peak of energy loss can lie far higher. Over 8 eV ε₁ often grazes zero, so the plasmon can be many eV wide, and another zero could have counted. Its energy hasn't been tested against measurement."], "values": {"unscreened_plasma_energy_of_free_electrons_eV": 2.88, "least_unscreened_plasma_energy_over_polarisations_eV": 2.05, "polarisation_of_plasmon_and_onset": "across c", "lowest_plasmon_eV": 12.9, "interband_onset_eV": null, "reflectance_percent": {"450 nm": 59, "550 nm": 58, "633 nm": 57, "650 nm": 57}, "permittivity_at_633_nm": {"ε1": 17, "ε2": 32}, "interband_ε2": {"0.5 eV": 56, "0.75 eV": 45, "1 eV": 31, "1.25 eV": 24, "1.5 eV": 27, "2 eV": 33, "3 eV": 26, "5 eV": 13}, "colour_CIELAB": {"L*": 81, "a*": 0, "b*": -1, "C*": 1}, "sunlight_absorbed_by_an_opaque_piece_percent": 43, "daylight_through_a_10_nm_film_percent": 12, "width_of_hyperbolic_range_eV": 0.0, "absorption_of_a_small_sphere_in_water_um2_per_um3": {"400 to 700 nm": 7.5, "700 to 1350 nm": 3.2}, "mean_interband_ε2_from_800_to_2500_nm": 35}, "structure": {"cell": {"a": 3.086, "c": 15.35}, "sites": [["Ti", "1a", 0, 0, 0], ["Ti", "2g", 0, 0, 0.1977], ["Ti", "2g", 0, 0, 0.3936], ["Ru", "2h", 0.5, 0.5, 0.0994], ["Ru", "2h", 0.5, 0.5, 0.2986], ["Ga", "1d", 0.5, 0.5, 0.5]], "relaxed_in": "r²SCAN", "starting_structure": "a calculated one from the Alexandria database"}, "ground_state": {"method": "r²SCAN", "program": "dft", "energy_above_hull_meV_per_atom": 34, "magnetic_order": "none"}, "notes_on_the_results": {"notes": ["The free electrons' plasma energy is 2.88 eV (3.2 across c and 2.0 along c). The plasmon is given for light polarised across c, where the crystal conducts best. That polarisation's ε₁ first rises through zero at 0.44 eV, but with an ε₂ of 61 that is too damped to count as a plasmon. The lowest zero that is sharp, or has little loss, is the plasmon at 12.90 eV.", "Up to 8 eV, the mean ε₂ of the transitions between bands has a local peak of 35 at 2.2 eV. For light polarised across c, the ε₂ of the transitions between bands is already over 1 at 0.3 eV, the lowest energy that is looked at, so no onset is given. A clear window, in which it stays under 1 just above the plasmon, is looked for only where the plasmon lies under 5 eV.", "The absorption of a small sphere of it in water has no strong, clear peak between 0.5 and 5 eV, but rises to 35 μm² per μm³ by 5 eV. The sphere's plasmon needs ε₁ near −3.5 and a small ε₂.", "From 3.53 eV to 3.90 eV, ε₁ is negative for one polarisation and positive for another, and that is the widest of several such stretches. But to count as hyperbolic it has to be larger in size than ε₂ in both, and no such range is 0.05 eV wide. Within that stretch it comes nearest at 3.61 eV, where ε is −1.1 + 26i across c and 0.99 + 22i along c."]}, "run_times": {"this_property": ["r²SCAN single point with independent-particle optics (10 atoms, 392 k-points, 161 bands, k·p interpolation between the k-points): 95 s on 4 vCPUs (AMD EPYC)."]}}